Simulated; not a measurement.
{"formula": "Bi2InTaO7", "space_group": "Imma", "property": "electronic permittivity and Born charges", "method": {"name": "HSE06 perturbation theory, with the ions held, on the structure from r²SCAN", "program": "dft", "known_error": "In our tests of HSE06 on 19 crystals without moments, the electronic permittivity was typically 2% from the measured one, and at worst 35% too low."}, "notes": ["The indices and the reflectance, at normal incidence, hold well below the gap and above the vibrations, and the polarisability is by Clausius and Mossotti's relation. A single permittivity is a mean over directions, and the single index and the reflectance follow from the mean electronic permittivity. The principal indices are listed lowest first, and the birefringence is their spread.", "Tensors have x along a and y in the plane of a and b, and a Born tensor is that of the atom at its site's listed position, with a row for each direction of the field. An element's sites are numbered in the structure's order.", "The values leave out spin–orbit coupling.", "The remaining notes are on the crystal's structure and ground state.", "With spin–orbit coupling a gap in r²SCAN is usually too narrow, so it needn't be nearer the real one than the gap without."], "caution": "Some of these results are doubtful; see the notes after them.", "values": {"electronic_permittivity": 5.56, "refractive_index": 2.36, "principal_refractive_indices": [2.334, 2.363, 2.378], "birefringence": 0.044, "reflectance_below_the_gap": 0.164, "electronic_polarisability_Å3_per_formula_unit": 21.8, "electronic_permittivity_tensor": [[5.66, 0, 0], [0, 5.58, 0], [0, 0, 5.45]], "born_charges_e": [{"site": "Bi1", "mean": 4.97, "tensor": [[4.61, 0, 0], [0, 5.67, 0.15], [0, 0.43, 4.62]]}, {"site": "Bi2", "mean": 5.05, "tensor": [[4.92, 0, 0.96], [0, 4.98, 0], [0.91, 0, 5.26]]}, {"site": "In", "mean": 3.66, "tensor": [[3.18, 0, -0.24], [0, 3.97, 0], [-0.7, 0, 3.82]]}, {"site": "Ta", "mean": 7.79, "tensor": [[8.83, 0, 0], [0, 7.52, -2.13], [0, -0.65, 7.01]]}, {"site": "O1", "mean": -3.24, "tensor": [[-3.54, 0, 0], [0, -2.95, 0], [0, 0, -3.22]]}, {"site": "O2", "mean": -3.29, "tensor": [[-1.81, 0, 0], [0, -5.87, 0], [0, 0, -2.19]]}, {"site": "O3", "mean": -2.6, "tensor": [[-2.09, 0, 0], [0, -3.03, 0], [0, 0, -2.67]]}, {"site": "O4", "mean": -3.09, "tensor": [[-3.52, 0.07, -1.02], [0.06, -2.58, 0.33], [-0.87, 0.24, -3.16]]}]}, "structure": {"cell": {"a": 7.487, "b": 7.577, "c": 10.688}, "sites": [["Bi", "4a", 0, 0, 0], ["Bi", "4c", 0.25, 0.25, 0.25], ["In", "4d", 0.25, 0.25, 0.75], ["Ta", "4b", 0, 0, 0.5], ["O", "4e", 0, 0.25, 0.1296], ["O", "4e", 0, 0.25, 0.4536], ["O", "4e", 0, 0.25, 0.8493], ["O", "16j", 0.1947, 0.0258, 0.6258]], "relaxed_in": "r²SCAN", "starting_structure": "a calculated one from the Materials Project"}, "ground_state": {"method": "r²SCAN", "program": "dft", "energy_above_hull_meV_per_atom": 54, "magnetic_order": "none"}, "notes_on_the_results": {"notes": ["The structure's stability wasn't tested in HSE06. In r²SCAN a vibration at Γ is imaginary, at 130i cm⁻¹.", "The remaining notes are on the crystal's structure and ground state.", "Without spin–orbit coupling, a wide gap in r²SCAN of an oxide of Bi is typically within about 10% of the measured edge of absorption."]}, "run_times": {"this_property": ["HSE06 single point (22 atoms, 16 k-points): 30 s on 16 vCPUs (Intel Xeon).", "HSE06 DFPT permittivity and Born charges with their ground state (22 atoms, 16 k-points, further k-points of its own for the field's response): 2.5 min on 16 vCPUs (Intel Xeon).", "Together these used 48 vCPU-minutes."]}}